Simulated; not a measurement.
{"formula": "Li4Ca(BO3)2", "space_group": "Pnnm", "property": "point defect", "of": {"defect": "interstitial H"}, "method": {"name": "HSE06 supercell at one k-point, with the atoms held where r²SCAN left them after a search in PBEsol, and corrected for its size", "program": "VASP 6.6.1, with our DFT code for the band gap and the permittivities, and pydefect 0.10.1 for the correction", "known_error": "Hydrogen's levels were 0.09 eV from measured ones on average in eight semiconductors, though in wide gaps it came out deep where a shallow state is also seen."}, "notes": ["Charges from +1 to −1 were calculated, in a supercell of 104 atoms whose images lie 10.6 Å apart. There, at one mean-value k-point, away from Γ, VASP relaxed ten defect structures with PBEsol, and then, with r²SCAN, the best at each charge that the defect held. A relaxation stops, often at its first step in the second functional, once it is predicted to gain under 4 meV more in the first or 8 meV in the second, and that gain is counted. One that runs out of steps may have up to 50 meV left. The size correction (after Kumagai and Oba) uses a static permittivity of 5.6 to 11.6 by axis.", "Only its likeliest places were calculated, so a lower one may have been missed. Only the nearest neighbours are listed, so longer bonds may be left out.", "The remaining notes are on the crystal's structure and ground state.", "The gap in r²SCAN is typically 20 to 30% too narrow, by our tests."], "caution": "Some of these results are doubtful; see the notes after them.", "structure": {"cell": {"a": 8.055, "b": 9.211, "c": 3.464}, "sites": [["Li", "4g", 0.169, 0.4523, 0], ["Li", "4g", 0.4854, 0.8019, 0], ["Ca", "2a", 0, 0, 0], ["B", "4g", 0.2274, 0.7098, 0], ["O", "4g", 0.0711, 0.6499, 0], ["O", "4g", 0.2526, 0.8584, 0], ["O", "4g", 0.3647, 0.6188, 0]], "relaxed_in": "r²SCAN", "starting_structure": "a calculated one from the Materials Project"}, "values": {"host_band_gap_eV": 6.68, "stable_charges": [1, -1], "transition_levels": [{"charges": "+1/-1", "above_valence_band_eV": 3.87, "below_conduction_band_eV": 2.82}]}, "ground_state": {"method": "r²SCAN", "program": "our DFT code", "energy_above_hull_meV_per_atom": 0, "magnetic_order": "none"}, "notes_on_the_results": {"notes": ["VASP then ran HSE06 on three of the defect's structures and on the perfect cell, with the atoms held. Those are the states that were stable in r²SCAN or might become so, and the hybrid hasn't tested any other charge. The valence-band top is the perfect cell's highest level, moved by r²SCAN's step from its k-point to the true top, and the gap of 6.7 eV is HSE06's by our DFT code.", "As the Fermi level rises through the gap, the defect's charge goes from +1 to −1. (+1/−1) lies 3.87 eV above the valence-band top and 2.82 eV below the conduction-band bottom. It takes more than one electron at once (negative U), and there the charge 0 lies 1.36 eV higher.", "Counting from the valence-band top, the study from r²SCAN's energies, in the same gap, has (+1/−1) at 3.78 eV.", "At a charge of +1, it has 1 O at 0.99 Å. At a charge of −1, it has 2 B at 1.31 to 1.86 Å and 1 Li at 1.87 Å.", "HSE06 often makes so wide a gap too narrow, by a few tenths of an eV or, in the widest, by over 2 eV, so levels may lie further from one edge or both than is given, and one just inside the true gap may be missed."]}, "run_times": {"this_property": ["Our DFT code, r²SCAN single point (26 atoms, 40 k-points): 9 s on 4 vCPUs (Intel Xeon).", "Our DFT code, HSE06 single point with band energies (26 atoms, 24 k-points, bands at 1 k-point): 60 s on 16 vCPUs (Intel Xeon).", "Our DFT code, r²SCAN single point with band energies (26 atoms, 108 k-points, bands at 4 k-points): 11 s on 4 vCPUs (Intel Xeon).", "Our DFT code, r²SCAN DFPT Γ-point phonons, permittivity and Born charges with their ground state (26 atoms, 40 k-points, further k-points of its own for the field's response): 39 s on 16 vCPUs (AMD EPYC).", "pydefect, finite-size charge corrections, 12 runs: 2 to 3 s each on 4 vCPUs, summing to 25 s.", "Its runs, timed or not, include those on the perfect crystal, and the semilocal search for the defect's structures."]}}